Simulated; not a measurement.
{"formula": "Na10O3Cl4", "space_group": "I4/mmm", "property": "Bader charges", "method": {"name": "r²SCAN, with Bader's analysis of the density", "program": "our DFT code", "known_error": "In our tests on over 100 crystals, our DFT code's and VASP's mean charges of an element differed by 0.01 e in the median, and by about 0.3 e at most, in perchlorates, where our DFT code's match a calculation with all the electrons."}, "notes": ["A Bader charge is not an oxidation state: in a salt it's usually smaller, and in an alloy it also counts how the atoms share the space.", "Our own script averages the atoms' charges, and gives any maximum of the density on a bond between two like atoms of a non-metal or metalloid to those atoms.", "The remaining notes are on the crystal's structure and ground state.", "The gap in r²SCAN is typically 20 to 30% too narrow, by our tests."], "structure": {"cell": {"a": 4.445, "c": 31.977}, "sites": [["Na", "4c", 0, 0.5, 0], ["Na", "4e", 0, 0, 0.07], ["Na", "4e", 0, 0, 0.2098], ["Na", "8g", 0, 0.5, 0.1396], ["O", "2a", 0, 0, 0], ["O", "4e", 0, 0, 0.1401], ["Cl", "4e", 0, 0, 0.2948], ["Cl", "4e", 0, 0, 0.4303]], "relaxed_in": "r²SCAN", "starting_structure": "a calculated one from the Alexandria database"}, "values": {"mean_charges_e": {"Na": 0.85, "O": -1.61, "Cl": -0.93}, "mean_basin_volumes_Å3": {"Na": 9.6, "O": 21.1, "Cl": 39.2}}, "ground_state": {"method": "r²SCAN", "program": "our DFT code", "energy_above_hull_meV_per_atom": 11, "magnetic_order": "none"}, "run_times": {"this_property": ["Our DFT code, r²SCAN single point with Bader charges (17 atoms, 144 k-points): 28 s on 4 vCPUs (Intel Xeon)."]}}